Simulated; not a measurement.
{"formula": "NaCu2O2", "space_group": "Pnma", "property": "band gap", "method": {"name": "HSE06, without phonons or spin–orbit coupling", "program": "dft", "known_error": "In our tests on nine magnetic oxides of copper, HSE06's gap was always wider than the measured one, by 1.4 eV on average."}, "notes": ["Whether the gap is direct is judged in the zone of the magnetic cell, which is 4 times as large as the crystal's primitive cell and folds its bands.", "Excitations within a partly filled d shell can absorb light far below this gap.", "The remaining notes are on the crystal's structure and ground state.", "r²SCAN can choose the wrong magnetic order, or give one to a crystal that really has none."], "caution": "The crystal's structure or ground state is in some doubt; see the notes after the results.", "values": {"band_gap_eV": 2.61, "gap_type": "direct", "least_direct_gap_eV": 2.61, "sizes_of_the_largest_moments_within_atomic_spheres_μB": {"Cu": 0.69, "O": 0.15}}, "measured": ["The measured optical gap is 2.25 eV, for light polarised along the Cu²⁺ chains, between 7 and 300 K, by spectroscopic ellipsometry, on a single crystal, taken here to be of the form with space group Pnma (Matiks et al., arXiv:1109.4120, 2011).", "A measured optical gap includes the effect of vibrations, which usually narrow it, by as much as 1 eV in the widest gaps. The exciton's binding lowers it too, and only some calculations include that. It can lie above a calculated one where the gap is indirect or forbidden, or where it is read from a Tauc plot, which depends on the kind of transition that is assumed.", "Measured: ordered moment 0.56 μB (orthorhombic, powder, for Cu, neutron diffraction)."], "structure": {"cell": {"a": 6.137, "b": 2.929, "c": 13.158}, "sites": [["Na", "4c", 0.154, 0.25, 0.0767], ["Cu", "4c", 0.1057, 0.25, 0.7575], ["Cu", "4c", 0.1405, 0.25, 0.3877], ["O", "4c", 0.0714, 0.25, 0.6193], ["O", "4c", 0.1424, 0.25, 0.8971]], "relaxed_in": "r²SCAN", "starting_structure": "a calculated one from the Materials Project"}, "ground_state": {"method": "r²SCAN", "program": "dft", "energy_above_hull_meV_per_atom": 0, "band_gap_eV": 0.99, "magnetic_order": "antiferromagnetic"}, "notes_on_the_results": {"notes": ["The remaining notes are on the crystal's structure and ground state.", "A non-collinear magnetic order, of which none was calculated, is likely to be lower."]}, "run_times": {"this_property": ["HSE06 single point (80 atoms, 4 k-points, spin-polarised): 62 s on 32 vCPUs (AMD EPYC)."]}}